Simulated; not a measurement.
{"formula": "CrVAsO6", "space_group": "P4_2nm", "property": "refractive index and optical absorption", "method": {"name": "r²SCAN+U by independent particles, moved to HSE06's gap, without excitons, local fields, phonons or spin–orbit coupling", "program": "dft", "known_error": "We have no test on magnets, and in our tests on 54 other crystals with direct gaps over 1.2 eV, it missed the refractive index measured below the gap by 3% on average."}, "notes": ["The onsets share the error of HSE06's gap. In our tests on 44 magnetic insulators of 3d metals, HSE06 missed the measured gap, mostly an edge of absorption, by 0.7 eV on average, and was usually too wide.", "The remaining notes are on the crystal's structure and ground state.", "In our tests on oxides, the gap in r²SCAN with a U missed measured ones by 0.5 eV on average, and was about as often too wide as too narrow.", "r²SCAN+U can choose the wrong magnetic order, or give one to a crystal that really has none."], "caution": "Some of these results are doubtful; see the notes after them.", "structure": {"cell": {"a": 4.441, "c": 8.74}, "sites": [["Cr", "2a", 0, 0, 0], ["V", "2a", 0, 0, 0.3309], ["As", "2a", 0, 0, 0.6642], ["O", "4c", 0.1883, 0.1883, 0.503], ["O", "4c", 0.1944, 0.1944, 0.8217], ["O", "4c", 0.2077, 0.2077, 0.1662]], "relaxed_in": "r²SCAN+U (U = 1 eV on Cr and 1 eV on V)", "starting_structure": "a calculated one from the Alexandria database"}, "values": {"refractive_index_at_long_wavelengths": 2.35, "electronic_permittivity": 5.54, "refractive_index_at_589_nm": 2.51, "refractive_index_at_589_nm_by_polarisation": {"across c": 2.49, "along c": 2.56}, "birefringence_at_long_wavelengths": 0.112, "birefringence_at_589_nm": 0.073, "abbe_number": null, "onset_of_direct_absorption_at_1_per_μm_eV": 2.55, "onset_above_band_gap_eV": 0.0, "onset_of_direct_absorption_at_10_per_μm_eV": 3.11, "direct_absorption_at_589_nm_per_μm": 0, "efficiency_of_an_ideal_solar_cell_0.5_μm_thick_by_direct_absorption_percent": 11.5}, "ground_state": {"method": "r²SCAN+U", "program": "dft", "energy_above_hull_meV_per_atom": 0, "magnetic_order": "antiferromagnetic"}, "notes_on_the_results": {"notes": ["Every transition is moved up by 1.41 eV, which makes the least direct gap 2.55 eV, as in HSE06. That is also its band gap.", "The transition across r²SCAN+U's least direct gap, at M, is weak: its Kane energy 2|p|²/m is 0.14 eV, as a mean over polarisations (0.21 across c and 0.00 along c). No transition at that point up to 3.0 eV higher has a mean Kane energy of 1 eV.", "Some polarisation reaches 1 per μm at 2.55 eV, and at 2.74 eV all of them do, a spread of 0.19 eV. By axis, it is first reached at 2.55 eV across c and 2.74 eV along c.", "Up to 10 eV, the mean ε₂, smoothed, has peaks of 3.2 at 3.4 eV, 4.4 at 5.8 eV and 6.8 at 8.4 eV.", "The mean index rises by 0.3482 from 656 to 486 nm, for an Abbe number of 4.3, which doesn't count, since the crystal absorbs at or near those wavelengths.", "Sunlight (AM1.5G) offers 5.6 mA/cm² above the band gap of 2.55 eV, of which a film 500 nm thick on a mirror, with no reflection at its front, absorbs 5.6. With only the radiative loss of a perfect absorber with that gap, a film's efficiency would be 11.5%. That is as uncertain as the absorption near the edge.", "The shift exceeds the gap that it corrects, so the strength of the absorption near the edge is uncertain. Where that absorption is strong, the index is uncertain too, even at long wavelengths. In a magnet one shift for all transitions is crude, and those within an ion's own shell, which colour many such crystals, are missing."]}, "run_times": {"this_property": ["HSE06 single point with band energies (18 atoms, 75 k-points, bands at 5 k-points, spin-polarised): 65 s on 16 vCPUs (AMD EPYC).", "r²SCAN+U single point with independent-particle optics, 2 runs (18 atoms, 216 k-points, spin-polarised): 39 s (1 k-point for the optics, 43 empty bands) and 7.7 min (64 empty bands) on 16 vCPUs (AMD EPYC).", "Together these used 2.5 vCPU-hours."]}}